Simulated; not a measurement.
{"formula": "CuSeO4", "space_group": "C222_1", "property": "magnetic ground state among collinear orders", "method": {"name": "r²SCAN", "program": "dft", "known_error": "On insulators without a U in our tests, it told rightly whether a magnet has a net moment or is an antiferromagnet in 124 of 135, missed measured ordered moments by 0.4 μB on average, and gave an order to 9 of 22 that really have none. Its competing phases and elements may have used any of our builds. Put on one zero, their energies agreed within 0.13 meV per atom in nine of ten, but about one magnetic run in fifty ended in another state."}, "notes": ["The moments are spins alone, and a site's is that within a sphere whose radius is about 0.4 of its atom's shortest bond.", "A label such as O1 counts that element's sites, in the structure's order.", "r²SCAN binds monovalent Cu in oxides too weakly against divalent Cu and the metal, by about 0.1 eV for each Cu atom in our test against measurement. So it makes Cu₂O unstable against CuO and Cu, though the real one is stable."], "caution": "Some of these results are doubtful; see the notes after them.", "values": {"magnetic_order": "ferromagnetic", "kind_of_order_is_decided_in_this_method": false, "net_moment_μB_per_formula_unit": 1.0, "magnetisation_T": 0.14, "site_moments_μB": {"Cu": 0.7, "O1": 0.07, "O2": 0.06}, "list_of_orders": [{"order": "parallel spins", "energy_meV_per_magnetic_atom": 0}, {"order": "spins opposed in half of the Cu–Cu pairs at 4.74 Å, none at 4.88 Å and half at 5.13 Å", "energy_meV_per_magnetic_atom": 0.2}, {"order": "spins opposed in all of the Cu–Cu pairs at 4.74 Å, none at 4.88 Å and all at 5.13 Å", "energy_meV_per_magnetic_atom": 0.4}, {"order": "spins opposed in half of the Cu–Cu pairs at 4.74 Å, half at 4.88 Å and all at 5.13 Å", "energy_meV_per_magnetic_atom": 0.6}]}, "measured": ["Measured on CuSeO4 (Pnma): ordered moment 0.9 μB (for Cu, 7.2 K).", "Measured on CuO4Se (Pnma): ordered moment 0.9 μB (for Cu, give or take 0.1, at 7.2 K, by neutron diffraction, on a powder)."], "structure": {"cell": {"a": 5.318, "b": 8.186, "c": 7.712}, "sites": [["Cu", "4b", 0, 0.2066, 0.25], ["Se", "4a", 0.394, 0, 0], ["O", "8c", 0.074, 0.3415, 0.0493], ["O", "8c", 0.2204, 0.0344, 0.1727]], "relaxed_in": "r²SCAN", "starting_structure": "a calculated one from the Alexandria database"}, "ground_state": {"method": "r²SCAN", "program": "dft", "energy_above_hull_meV_per_atom": 54}, "notes_on_the_results": {"notes": ["By their coarse meshes of k-points, the list's energies can be several meV off.", "The crystal lies 54 meV per atom above another structure of this formula, one from the Materials Project in space group Pnma.", "The magnetic order is undecided, since the lowest states are too close to rank with confidence. One of them has opposed spins and no net moment, and the values are for another.", "This is the lowest state found from 11 collinear starts. The list's distances and energies, per Cu, are from rougher runs with fewer k-points, on the structure relaxed from parallel spins. With the full k-points, and relaxed only where that promised a gain, the best other state lies 0.2 meV per Cu higher. The gap depends on the order: in r²SCAN and on the same k-points, another state, with opposed spins and no net moment, has a gap that is 0.10 eV wider. In the rougher runs, an opposed order at +2.0 meV per Cu has a gap in r²SCAN that is 0.20 eV wider than parallel spins'. The list leaves out further states, from +1.2 up.", "Without a U, the gap in r²SCAN of a compound with moments on an open d shell can be several times too narrow."]}}